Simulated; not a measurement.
{"formula": "La5Sc4Si4", "space_group": "I4/m", "property": "Bader charges", "method": {"name": "r²SCAN, with Bader's analysis of the density", "program": "our DFT code", "known_error": "In our tests on over 100 crystals, our DFT code's and VASP's mean charges of an element differed by 0.01 e in the median, and by about 0.3 e at most, in perchlorates, where our DFT code's match a calculation with all the electrons."}, "notes": ["Sites are numbered by element in the order of the structure's list, and are given only where an element's atoms differ by 0.05 e or more.", "A Bader charge is not an oxidation state: in a salt it's usually smaller, and in an alloy it also counts how the atoms share the space.", "Our own script averages the atoms' charges, and gives any maximum of the density on a bond between two like atoms of a non-metal or metalloid to those atoms.", "The remaining notes are on the crystal's structure and ground state.", "r²SCAN can give a metal moments that are too large, or that the real one lacks, and can choose the wrong order."], "caution": "Some of these results are doubtful; see the notes after them.", "structure": {"cell": {"a": 12.684, "c": 4.301}, "sites": [["La", "2a", 0, 0, 0], ["La", "8h", 0.2974, 0.3659, 0], ["Sc", "8h", 0.1014, 0.586, 0], ["Si", "8h", 0.0553, 0.2546, 0]], "relaxed_in": "r²SCAN", "starting_structure": "a calculated one from the Alexandria database"}, "values": {"mean_charges_e": null}, "ground_state": {"method": "r²SCAN", "program": "our DFT code", "energy_above_hull_meV_per_atom": 60, "magnetic_order": "antiferromagnetic", "kind_of_order_is_decided_in_this_method": false}, "notes_on_the_results": {"notes": ["A run for this analysis departs from the ground state's: a moment differs by 0.46 μB. So one of the two isn't converged, or they are in different states. For that reason its figures, which follow, don't count as the crystal's values.", "Bader charges, in e, as each element's mean: La +1.04, Sc +0.92 and Si −2.22.", "Where an element's atoms differ, their charges by site are: La1 +0.71, La2 +1.13 and Sc +0.69 to +1.01.", "The atoms' regions have mean volumes, in Å³, of: La 27.6, Sc 17.2 and Si 34.7.", "The remaining notes are on the crystal's structure and ground state.", "The magnetic order is undecided, since the lowest states are too close to rank with confidence.", "In its magnetic order, a distortion strains the crystal by up to 0.8% and shifts atoms by up to 0.02 Å, which is averaged out in the structure that is given."]}, "run_times": {"this_property": ["Our DFT code, r²SCAN single point with Bader charges (13 atoms, 300 k-points, spin-polarised): 18 min on 16 vCPUs (AMD EPYC)."]}}